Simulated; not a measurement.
{"formula": "HfSiO4", "space_group": "I4_1/amd", "property": "point defect", "of": {"defect": "Ti on Si's site"}, "method": {"name": "r²SCAN supercell at one k-point, searched from several starting structures in PBEsol, corrected for its size, and set against HSE06's band edges", "program": "VASP 6.6.1, with our DFT code for the band edges and the permittivity, and pydefect 0.10.1 for the correction", "known_error": "Twenty-nine levels of Ti to Cu, nearly all in tetrahedral semiconductors, were 0.2 eV from measured ones on average, but both in gaps of over 3.5 eV were 0.8 too high; formation energies were 0.5 eV off for Schottky and Frenkel pairs, nearly all in halides, and a like calculation of neutral oxygen vacancies was 0.8 eV off. This method failed a later check on 3d metals on a host atom's site, though it would have passed without the cases in Ge. It missed 8 of 35 measured levels, and we allowed at most a fifth. With each missed one put at a band edge, it was off by 19% of the gap on average, and a guess of mid-gap by 23%. That leaves out 10 more, which it hadn't been run for. Of the 19 in hosts other than Ge it missed 1, and was off by 10%, against that guess's 24%."}, "notes": ["Where Ti has a partly filled d or f shell, its levels are less sure, since r²SCAN misplaces such a shell.", "The remaining notes are on the crystal's structure and ground state.", "The gap in r²SCAN is typically 20 to 30% too narrow, by our tests."], "caution": "Some of these results are doubtful; see the notes after them.", "structure": {"origin_choice": 2, "cell": {"a": 6.582, "c": 5.971}, "sites": [["Hf", "4a", 0, 0.75, 0.125], ["Si", "4b", 0, 0.25, 0.375], ["O", "16h", 0, 0.0654, 0.1949]], "relaxed_in": "r²SCAN", "starting_structure": "a measured one from the Crystallography Open Database"}, "values": {"host_band_gap_eV": 7.24, "stable_charges": [0, -1, -2], "further_charges_may_be_stable": true, "transition_levels": [{"charges": "0/-1", "above_valence_band_eV": 5.71, "below_conduction_band_eV": 1.53}, {"charges": "-1/-2", "above_valence_band_eV": 6.82, "below_conduction_band_eV": 0.42}], "formation_energy_with_fermi_level_at_valence_band_top_eV": {"0": 1.0, "-1": 6.71, "-2": 13.54}, "formation_energy_with_fermi_level_in_mid_gap_eV": 1.0, "growth_for_these_energies": {"favours_the_defect": "most", "chemical_potentials_from_elements_at_0_K_eV": {"Ti": -7.78, "Si": -7.1}, "in_equilibrium_with": ["solid HfO₂ from the Materials Project", "solid TiO₂ from the Materials Project"]}, "unpaired_electrons": {"0": 0, "-1": 1, "-2": 2}, "capture_of_a_carrier": {"charge_before": -1, "captures": "hole", "zero_phonon_line_eV": 5.71, "relaxation_energy_eV": 0.97, "mean_phonon_energy_meV": 91, "huang_rhys_factor": 10.6, "classical_barrier_to_nonradiative_capture_eV": 5.83, "emission_peak_if_radiative_eV": 4.75, "emission_width_at_300_K_eV": 0.72}}, "ground_state": {"method": "r²SCAN", "program": "our DFT code", "energy_above_hull_meV_per_atom": 0, "magnetic_order": "none"}, "notes_on_the_results": {"notes": ["Charges from +2 to −2 were calculated, in a supercell of 96 atoms whose images lie 11.1 Å apart. There, at one mean-value k-point, away from Γ, VASP relaxed 20 defect structures with PBEsol, and then, with r²SCAN, the best at each charge that the defect held. A relaxation stops, often at its first step in the second functional, once it is predicted to gain under 4 meV more in the first or 8 meV in the second, and that gain is counted. One that runs out of steps may have up to 50 meV left. The size correction (after Kumagai and Oba) uses a static permittivity of 11.6.", "Aligned by the mean electrostatic potential, HSE06's valence-band top lies 0.81 eV below r²SCAN's, and its conduction-band bottom 0.50 eV above r²SCAN's, whose gap is 5.94 eV with the supercell's settings. These values leave out spin–orbit coupling, which hardly changes the ground state's gap. Unless it is said below, a deep level stays put while those edges move, so its depth changes by that edge's shift.", "With r²SCAN, VASP also ran the states that are stable or nearly so in a larger supercell, of 252 atoms whose images lie 14.5 Å apart, but not every run there finished and came to rest. So they all keep the first cell's energies. In the larger cell the trapped hole kept 20% of its orbital on its leading atom, against 33% in the first. So it isn't settled that the hole traps itself, and its trapped structure may come from the first cell's small size.", "At a charge of 0, it has 4 O at 1.79 Å, where Si had 4 O at 1.62 Å. At a charge of −1, with one unpaired electron and 85% of the atoms' spin on one Ti, it has 4 O at 1.85 Å, where Si had 4 O at 1.62 Å. At a charge of −2, with two unpaired electrons and 78% of the atoms' spin on one Ti, it has 4 O at 1.90 Å, where Si had 4 O at 1.62 Å. At a charge of +1 the defect has the localised hole. 33% of its orbital is on one O, with 20% in all on three more O nearby. The first O's bond to Ti, of 1.79 Å, lengthens by 0.05 Å, and its 2 bonds to Hf, of 2.05 to 2.23 Å, lengthen by between 0.03 and 0.06 Å.", "At a charge of +2 it or the atoms near it can rearrange, but the best such structure that was found misses being stable by 0.14 eV where it comes nearest: it has 4 O at 1.78 to 1.96 Å, where Si had 4 O at 1.62 Å, and lies 1.0 Å off the site, and one O atom has moved 1.4 Å off its site, and two O have formed a bond of 1.46 Å.", "At a charge of −1 the defect can capture a hole from the valence-band top, which frees 5.71 eV. The atoms then move, by 1.6 amu^½ Å in mass-weighted distance, and give 0.97 eV to phonons, so the emission peaks at 4.75 eV. Of that relaxation, 0.35 eV is the correction for the cell's size, mostly for the ions' polarisation beyond it. The motion and its forces are only those within the cell. By the forces that set off that motion, the phonons' mean energy is 91 meV, and so the Huang–Rhys factor is 11. That makes the band 0.70 eV wide at half its height in the cold, and 0.72 eV at 300 K. The two states' parabolas cross 5.8 eV up, which is the classical barrier to capture without light. Any error in HSE06's gap passes into these energies. Stiff modes rule the phonons' mean energy, so the Huang–Rhys factor is a lower bound. This isn't the light of a transition within Ti's own d or f shells, which wasn't calculated. The hole is taken from its band's edge, though by this method it first traps itself in this crystal, by 0.36 eV, which would lower the zero-phonon line by as much. In our tests in GaN, this method's emission peaks were 0.15 to 0.9 eV too low.", "At a charge of +1 the hole was trapped only in the first supercell, so it may be shallow, and that charge's energy and levels aren't settled. Whether a charge more positive than 0 is stable isn't known, since that turns on an energy that this method can't give.", "These numbers aren't settled, and are only for information. With the Fermi level at the valence-band top, the formation energy came out at 0.97 eV at a charge of +2 and 0.83 eV at +1. A localised carrier's energy is from an orbital of the distorted cell without it, and moves with its band edge from r²SCAN to HSE06. Counted from the valence-band top, the runs put the level (+1/0) at 0.17 eV.", "O₂ is taken as no richer than at 1000 K and 1 bar, and all else is at 0 K. With the Fermi level less than 0.53 eV below the conduction-band bottom its energy is below zero, so it would form until it had pushed the Fermi level back.", "The level (−1/−2) lies inside r²SCAN's own conduction band, and would leave the gap if it moved with that edge to HSE06's. By this method, the last electron at a charge of −2 is bound hardly more deeply, if at all, than one that traps itself in the perfect crystal, which gains 0.55 eV with its self-interaction avoided. So it may belong or pass to the host, and that charge may not be stable. Each charge's spin was chosen at a k-point that splits degenerate levels, and in PBEsol unless another came close there, so a higher one may be the true one. An electron that might trap itself beside it wasn't sought. Only the nearest neighbours are listed, so longer bonds may be left out. HSE06 often makes so wide a gap too narrow, by a few tenths of an eV or, in the widest, by over 2 eV, so levels may lie further from one edge or both than is given, and one just inside the true gap may be missed. The edges' error also passes into the formation energies of charged states, and of those with a shallow or localised carrier.", "The functionals r²SCAN, HSE06 and DD-RSH-CAM agree that this defect can turn negative (an acceptor level), but not on whether it can also turn positive (a donor level): in r²SCAN it is stable at a charge of 0, −1 and −2; in HSE06 and DD-RSH-CAM at +2, 0, −1 and −2. A level counts here however deep it is, and needn't dope the crystal. In r²SCAN a state at a disputed charge isn't counted, so that difference may not be real. Further charges may be stable in r²SCAN and DD-RSH-CAM. Of the levels that can be compared, (0/−1) differs most: r²SCAN, HSE06 and DD-RSH-CAM put it 79%, 75% and 68% of the way up their gaps, and differ by 11% of the gap. These results aren't independent: each hybrid starts from r²SCAN's structures and spins and tries no other charge, and r²SCAN takes HSE06's band edges."]}, "run_times": {"this_property": ["Our DFT code, r²SCAN single point (12 atoms, 4×4×4 k-mesh): 4 s on 4 vCPUs (AMD EPYC 9R45).", "Our DFT code, HSE06 single point with band energies (12 atoms, 45 k-points, bands at 6 k-points): 41 s on 16 vCPUs (AMD EPYC).", "Our DFT code, r²SCAN single point with band energies (12 atoms, 192 k-points, bands at 4 k-points): 10 s on 4 vCPUs (AMD EPYC).", "Our DFT code, r²SCAN DFPT Γ-point phonons, permittivity and Born charges with their ground state (12 atoms, 4×4×4 k-mesh, further k-points of its own for the field's response): 31 s on 4 vCPUs (AMD EPYC 9R45).", "pydefect, finite-size charge corrections, 26 runs: 2 to 4 s each on 4 vCPUs, summing to 60 s.", "Its runs, timed or not, include those on the perfect crystal, and any on an element, but not those behind its hull of competing phases."]}}